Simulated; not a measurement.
{"formula": "Cu2MgSe2", "space_group": "R-3m", "property": "band gap", "method": {"name": "HSE06, without phonons or spin–orbit coupling, but for the values that name the coupling", "program": "dft", "known_error": "In our tests on 80 compounds of Cu or Ag, HSE06 missed the measured gap by 0.35 eV on average, and was usually too narrow."}, "values": {"band_gap_eV": 1.39, "gap_type": "direct", "valence_top_at": "Γ", "conduction_bottom_at": "Γ", "least_direct_gap_eV": 1.39, "band_gap_with_spin_orbit_eV": 1.3}, "structure": {"cell": {"a": 3.939, "c": 20.081}, "sites": [["Cu", "6c", 0, 0, 0.135], ["Mg", "3a", 0, 0, 0], ["Se", "6c", 0, 0, 0.2557]], "relaxed_in": "r²SCAN", "starting_structure": "a calculated one from the Alexandria database"}, "ground_state": {"method": "r²SCAN", "program": "dft", "energy_above_hull_meV_per_atom": 71, "band_gap_eV": 0.76, "magnetic_order": "none"}, "notes_on_the_results": {"notes": ["The gap with spin–orbit coupling is HSE06's, less the 0.09 eV that the coupling takes from the gap in r²SCAN on this structure."]}, "run_times": {"this_property": ["HSE06 single point with band energies (5 atoms, 196 k-points, bands at 2 k-points): 22 s on 16 vCPUs (AMD EPYC).", "r²SCAN+SOC single point with band energies (5 atoms, 196 k-points, with a search for the band edges over many further k-points): 6 s on 16 vCPUs (AMD EPYC).", "Together these used 7.5 vCPU-minutes.", "Of these, the runs added for a study of the band edges with spin–orbit coupling (methods run: r²SCAN+SOC) used 96 vCPU-seconds.", "A calculation may also rest on runs that weren't added for it."]}}